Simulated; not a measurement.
{"formula": "Y2Co12P7", "space_group": "P-6", "property": "plasma frequency and Fermi velocity", "method": {"name": "r²SCAN", "program": "The DFT code and BoltzTraP2 26.3.1", "known_error": "In our tests on 28 metals, its plasma frequencies missed the measured ones by 13% in the median and were mostly too high, most of all in the magnets Fe and FeSn, at 1.7 and 2.6 times the measured."}, "notes": ["BoltzTraP2 interpolated the bands from 120 irreducible k-points. The sums over the Fermi surface are at 300 K, without spin–orbit coupling. The plasma frequency is Drude's, unscreened. All electrons are taken to have one mean free path λ, which isn't calculated. Correlations that make electrons heavier are left out.", "These are the figures of the magnetic order that is given, and can change much with that order.", "The remaining notes are on the crystal's structure and ground state.", "r²SCAN can give a metal moments that are too large, or that the real one lacks, and can choose the wrong order."], "values": {"plasma_frequency_eV": 1.42, "rms_fermi_velocity_1e5_m_per_s": 1.65, "resistivity_times_mean_free_path_1e-16_ohm_m2": 46.2, "lowest_plasma_frequency_eV": 1.36, "highest_plasma_frequency_eV": 1.53, "resistivity_times_mean_free_path_along_best_axis_1e-16_ohm_m2": 39.1, "resistivity_times_mean_free_path_along_worst_axis_1e-16_ohm_m2": 50.9, "spin_polarisation_of_current_percent": 70}, "structure": {"cell": {"a": 8.904, "c": 3.633}, "sites": [["Y", "1a", 0, 0, 0], ["Y", "1d", "1/3", "2/3", 0.5], ["Co", "3j", 0.0943, 0.393, 0], ["Co", "3j", 0.3933, 0.2144, 0], ["Co", "3k", 0.05, 0.7652, 0.5], ["Co", "3k", 0.5474, 0.1214, 0.5], ["P", "1e", "2/3", "1/3", 0], ["P", "3j", 0.0779, 0.6346, 0], ["P", "3k", 0.2632, 0.0421, 0.5]], "relaxed_in": "r²SCAN", "starting_structure": "a calculated one from the Materials Cloud three-dimensional crystals database, as copied in the data set Massive Atomic Diversity"}, "ground_state": {"method": "r²SCAN", "program": "dft", "energy_above_hull_meV_per_atom": 0, "magnetic_order": "ferromagnetic"}, "notes_on_the_results": {"notes": ["The plasma frequency is 1.36 eV in the ab plane and 1.53 along c, with a root mean square of 1.42.", "The resistivity times λ is 50.9 × 10⁻¹⁶ Ω m² in the ab plane and 39.1 along c, with a harmonic mean of 46.2.", "The mean plasma frequency is 1.31 eV for the majority spin and 0.55 eV for the minority spin, which add in squares. In these sums the two spins have 0.30 and 0.03 states per eV and atom, with root-mean-square velocities of 1.60 and 1.99 × 10⁵ m/s. With one relaxation time, the current's spin polarisation is 70%, in favour of the majority spin."]}, "run_times": {"this_property": ["r²SCAN single point with band energies, 4 runs (21 atoms, 504 k-points, spin-polarised): from 75 s (bands at 42 k-points) to 2.2 min (bands at 160 k-points) on 16 vCPUs (AMD EPYC), summing to 6.6 min.", "BoltzTraP2, band interpolation and Boltzmann transport, 2 runs (21 atoms, 18 bands): 5 s (42 irreducible k-points) and 6 s (120 irreducible k-points) on 4 vCPUs (Intel Xeon).", "Together these used 1.8 vCPU-hours."]}}